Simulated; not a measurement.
{"formula": "CaCl2", "space_group": "Pnnm", "property": "relaxed structure and ground state", "method": {"name": "PBEsol", "program": "dft", "in_general": "The crystal is relaxed with density functional theory in a plane-wave PAW code, using PBEsol, a GGA functional, with spin. DFT starts from a learned potential's guess (PET-MAD or PET-OMat) where that lies near the starting structure, and from the starting structure too where the guess goes far. A few collinear magnetic orders are tried wherever a moment survives, and the relaxation keeps the starting symmetry unless such an order lowers it. All this is at 0 K, for perfectly ordered crystals, without zero-point energy, spin–orbit coupling, a Hubbard U or long-range dispersion forces."}, "structure": {"cell": {"a": 6.202, "b": 6.415, "c": 4.127}, "sites": [["Ca", "2a", 0, 0, 0], ["Cl", "4g", 0.2733, 0.3326, 0]], "relaxed_in": "PBEsol", "starting_structure": "a measured one from the Crystallography Open Database", "before_relaxation": {"space_group": "Pnnm", "cell": {"a": 6.24, "b": 6.43, "c": 4.2}, "sites": [["Ca", "2a", 0, 0, 0], ["Cl", "4g", 0.275, 0.325, 0]]}}, "values": {"volume_Å3_per_atom": 27.36, "density_g_per_cm3": 2.25, "formation_energy_eV_per_atom": -2.465, "band_gap_eV": 5.35, "least_direct_gap_eV": 5.35, "magnetic_order": "none"}, "measured": ["Measured at an unlisted temperature: a = 6.240 Å, b = 6.430 Å and c = 4.200 Å (Zeitschrift für Kristallographie 90, 374, 1935; COD 1011280). Cells that old were often given in kX units, and so may be 0.2% too short. The relaxed volume is 2.6% smaller. In the measured cell, the relaxed fractional coordinates put every atom within 0.05 Å of its measured place."], "notes_on_the_results": {"notes": ["Relaxed CaCl₂: space group Pnnm, 6 atoms in the primitive cell, 27.36 Å³ per atom, 2.25 g/cm³", "Neighbours: Ca has 6 Cl (4 at 2.72 and 2 at 2.73 Å) [CaCl₆ octahedron, angles 81 to 99°]. Cl has 3 Ca (2 at 2.72 and 1 at 2.73 Å).", "Formation energy: −2.465 eV per atom, from fcc Ca (space group Fm-3m) and Cl₂ molecules.", "Magnetism: no moments survive from a start with parallel spins.", "Band gap (PBEsol): 5.35 eV, direct, at Γ."]}, "run_times": {"this_calculation": ["PBEsol single point, 2 runs (6 atoms): 4 s (54 k-points, spin-polarised) and 4 s (240 k-points) on 4 vCPUs.", "PBEsol relaxation (6 atoms, 54 k-points, 6 steps): 4 s on 4 vCPUs (AMD EPYC).", "PBEsol single point with band energies, 2 runs (6 atoms, 54 k-points): 5 s (bands at 87 k-points) and 5 s (bands at 4 k-points) on 4 vCPUs.", "Together these used 88 vCPU-seconds."]}}